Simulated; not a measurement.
{"formula": "SrWNiP2", "space_group": "I-4m2", "property": "plasma frequency and Fermi velocity", "method": {"name": "r²SCAN", "program": "The DFT code and BoltzTraP2 26.3.1", "known_error": "In our tests on 28 metals, its plasma frequencies missed the measured ones by 13% in the median and were mostly too high, most of all in the magnets Fe and FeSn, at 1.7 and 2.6 times the measured."}, "notes": ["BoltzTraP2 interpolated the bands from 210 irreducible k-points. The sums over the Fermi surface are at 300 K, without spin–orbit coupling. The plasma frequency is Drude's, unscreened. All electrons are taken to have one mean free path λ, which isn't calculated. Correlations that make electrons heavier are left out."], "values": {"plasma_frequency_eV": 2.66, "rms_fermi_velocity_1e5_m_per_s": 3.44, "resistivity_times_mean_free_path_1e-16_ohm_m2": 24.6, "lowest_plasma_frequency_eV": 2.44, "highest_plasma_frequency_eV": 2.76, "resistivity_times_mean_free_path_along_best_axis_1e-16_ohm_m2": 24.4, "resistivity_times_mean_free_path_along_worst_axis_1e-16_ohm_m2": 24.9}, "structure": {"cell": {"a": 3.901, "c": 12.24}, "sites": [["Sr", "2a", 0, 0, 0], ["W", "2c", 0, 0.5, 0.25], ["Ni", "2d", 0, 0.5, 0.75], ["P", "4e", 0, 0, 0.3553]], "relaxed_in": "r²SCAN", "starting_structure": "a calculated one from the Alexandria database"}, "ground_state": {"method": "r²SCAN", "program": "dft", "energy_above_hull_meV_per_atom": 41, "magnetic_order": "none"}, "notes_on_the_results": {"notes": ["The plasma frequency is 2.76 eV in the ab plane and 2.44 along c, with a root mean square of 2.66. On their own k-mesh, these sums have 0.43 states per eV and atom at the Fermi level.", "The resistivity times λ is 24.4 × 10⁻¹⁶ Ω m² in the ab plane and 24.9 along c, with a harmonic mean of 24.6."]}, "run_times": {"this_property": ["r²SCAN single point with band energies, 3 runs (5 atoms, 512 k-points): from 10 s (bands at 87 k-points) to 25 s (bands at 320 k-points) on 4 vCPUs (AMD EPYC), summing to 52 s.", "BoltzTraP2, band interpolation and Boltzmann transport, 2 runs (5 atoms, 5 bands): 3 s (87 irreducible k-points) and 4 s (210 irreducible k-points) on 4 vCPUs (AMD EPYC).", "Together these used 3.9 vCPU-minutes."]}}